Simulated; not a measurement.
{"formula": "NaHF2", "space_group": "I4/mcm", "property": "relaxed structure and formation energy", "method": {"name": "r²SCAN", "program": "dft", "known_error": "On oxides and halides in our tests, it missed measured formation enthalpies by 0.07 eV per atom and volumes by 1% on average. Its competing phases and elements may have used any of our builds. Put on one zero, their energies agreed within 0.13 meV per atom in nine of ten, but about one magnetic run in fifty ended in another state."}, "notes": ["A learned potential took the relaxation's first steps, and DFT finished it. No distortion of lower symmetry was looked for, except any that an order of spins or orbitals brings, so the crystal may be unstable against one.", "The hull is built from a list of measured and predicted phases of these elements, in the same method. Most of those were relaxed by a learned potential and then loosely by DFT, which in a few left the potential's cell as it was.", "The formation energy leaves out zero-point energy, which matters with so much hydrogen.", "The formation energy is relative to bcc Na, H₂ molecules and F₂ molecules.", "The gap of a halide in r²SCAN is typically 25 to 35% too narrow, by our tests."], "structure": {"cell": {"a": 5.145, "c": 5.753}, "sites": [["Na", "4a", 0, 0, 0.25], ["H", "4d", 0, 0.5, 0], ["F", "8h", 0.1563, 0.6563, 0]], "relaxed_in": "r²SCAN", "before_relaxation": {"source": "a calculated one from the Materials Cloud three-dimensional crystals database, as copied in the data set Massive Atomic Diversity", "space_group": "I4/mcm", "cell": {"a": 5.193, "c": 5.875}, "sites": [["Na", "4a", 0, 0, 0.25], ["H", "4d", 0, 0.5, 0], ["F", "8h", 0.1561, 0.6561, 0]]}}, "values": {"formation_energy_eV_per_atom": -2.369, "energy_above_hull_meV_per_atom": 18, "cohesive_energy_eV_per_atom": 3.66, "band_gap_eV": 8.08, "gap_is_direct": false, "least_direct_gap_eV": 8.15, "density_g_per_cm3": 2.7, "volume_Å3_per_atom": 9.52, "magnetic_order": "none", "dimensions_of_bonding": 3, "is_polar": false, "nearest_neighbours_Å": {"H–F": 1.14, "Na–F": 2.42}, "neighbours": {"Na": "8 F at 2.42 Å [NaF₈ square antiprism]", "H": "2 F at 1.14 Å (180° apart)", "F": "1 H at 1.14 Å and 4 Na at 2.42 Å"}, "shortest_distances_of_other_pairs_Å": {"Na–Na": 2.88}, "lowest_mixture_of_other_formulas": [{"formula": "NaH2F3", "space_group": "Pnma", "share_of_atoms": 0.75, "formation_energy_eV_per_atom": -2.158, "structure_is_from": "OQMD"}, {"formula": "NaF", "space_group": "Fm-3m", "share_of_atoms": 0.25, "formation_energy_eV_per_atom": -2.951, "structure_is_from": "the Materials Project"}], "energy_above_that_mixture_meV_per_atom": -13}, "measured": ["Measured on NaHF2 (R-3m): density 2.14 g/cm³.", "Measured on NaHF2 (R-3m): formation enthalpy -216.6 kcal/mol (298 K).", "Measured on NaHF2 (R-3m): formation enthalpy -920.5 kJ/mol (298.15 K, evaluated thermochemical table).", "Measured on NaHF2 (R-3m): volume 11.98 Å³/atom (diffraction)."], "notes_on_the_results": {"notes": ["Through its 8 F, Na shares faces with 2 Na, edges with 4 Na, and corners with 8 Na.", "The crystal lies 18 meV per atom above another structure of this formula, a measured one (COD 1541847) in space group R-3m. That structure has a formation energy of −2.387 eV per atom and 11.6 Å³ per atom, and is listed with 4 atoms in its primitive cell. On its own mesh of k-points, that structure's gap is 7.8 eV in r²SCAN.", "The relaxed crystal is itself among the listed phases, one built by analogy with a form of KHF₂.", "No moments survive from a start with parallel spins.", "The band gap is indirect, from the zone-boundary point k = (0, 0, 1) to Γ. The least direct gap lies at Γ. Here k is in the reciprocal axes of the conventional cell."]}, "run_times": {"relaxation_and_ground_state": ["r²SCAN single point, 2 runs (8 atoms): 6 s (8×8×8 k-mesh) and 7 s (5×5×5 k-mesh, spin-polarised) on 4 vCPUs (AMD EPYC).", "r²SCAN relaxation (8 atoms, 5×5×5 k-mesh, 4 steps): 7 s on 4 vCPUs (AMD EPYC).", "r²SCAN single point with band energies, 2 runs (8 atoms, 5×5×5 k-mesh): 5 s (bands at 12 k-points) and 7 s (bands at 94 k-points) on 4 vCPUs (AMD EPYC).", "Together these used 2.1 vCPU-minutes."]}}